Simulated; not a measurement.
{"formula": "Au2Al2Sn", "space_group": "P6_3/mmc", "property": "surface energy and work function", "of": {"face": "(1 0 -1 0)", "termination": "half a plane of Sn, with AuAl at 1.23 Å beneath it as cut"}, "method": {"name": "r²SCAN on a slab", "program": "dft", "known_error": "In our r²SCAN tests, work functions were 0.2 eV too low on average and up to 0.7 (37 faces of 16 crystals), and five elements' mean surface energies within 21% of measurement; compounds' are untested."}, "notes": ["The surface stress is rough: in our test on one face of a metal, it went from 0.8 to 1.9 N/m with the mesh and the thickness.", "The cut leaves half of one plane on each side, and a face that ends in a whole plane can have very different values.", "The cut breaks 14.8 Al–Sn (3.39 Å), 7.4 Au–Al (2.60 Å), 7.4 Au–Sn (2.87 Å) and 3.7 Al–Al (2.98 Å) bonds per nm², for the two new faces together.", "The slab is bare and stoichiometric. A learned potential (PET-OMat) chose its cut and starting positions, from which r²SCAN relaxed it. A reconstruction may have been missed, and no other thickness was tried.", "The values leave out spin–orbit coupling."], "values": {"surface_energy_J_per_m2": 0.93, "work_function_eV": 4.38, "tensile_surface_stress_averaged_over_directions_N_per_m": -1.0, "outer_atoms_move_out_from_slab_middle_A": {"Sn": -0.13}}, "structure": {"cell": {"a": 4.252, "c": 12.71}, "sites": [["Au", "4f", "1/3", "2/3", 0.1334], ["Al", "4f", "1/3", "2/3", 0.5665], ["Sn", "2b", 0, 0, 0.25]], "relaxed_in": "r²SCAN", "starting_structure": "a calculated one, made by putting other elements into a structure from the Materials Project or the Crystallography Open Database and relaxing it with the learned potential PET-OMat", "slab": {"atoms": 30, "thickness_A": 11.0, "surface_cell": {"a": 4.25, "b": 12.71, "gamma": 90.0}}}, "ground_state": {"method": "r²SCAN", "program": "dft", "energy_above_hull_meV_per_atom": 9, "magnetic_order": "none"}, "run_times": {"this_property": ["The learned potential PET-OMat, first guess at the structure, which DFT may not use (10 atoms): 7 s on 4 vCPUs (Intel Xeon).", "The learned potential PET-OMat, screening and relaxations of candidate slabs, 3 runs (at most 112 atoms): from 58 s (1 face) to 5.5 min (15 faces) on 16 vCPUs (AMD EPYC), summing to 7.6 min.", "r²SCAN relaxation in a fixed cell, 4 runs (cell with vacuum): from 15 s (10 atoms, 81 k-points, 4 steps) to 1.7 min (30 atoms, 27 k-points, 5 steps) on 16 vCPUs (Intel Xeon), summing to 3.7 min.", "r²SCAN single point, 4 runs (10 atoms): from 27 s (169 k-points, cell with vacuum) to 3.1 min (1,235 k-points) on 4 vCPUs (Intel Xeon), summing to 5.7 min.", "r²SCAN single point, 4 runs: from 21 s (20 atoms, 624 k-points) to 2.3 min (30 atoms, 65 k-points, cell with vacuum) on 16 vCPUs, summing to 4.0 min.", "Together these used 4.5 vCPU-hours.", "These runs were for 4 cuts of its faces together."]}}